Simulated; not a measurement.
{"formula": "Tl6RuO6", "space_group": "R-3", "property": "orbital make-up of the electronic states", "method": {"name": "r²SCAN, with Löwdin's projections of the states", "program": "our DFT code", "known_error": "In our tests on 61 crystals, our DFT code and VASP agreed within 0.05 eV on a centre and 1 point on a share nine times in ten, but another choice of orbitals often changes a share by 10 to 60% of itself, and typically moves a centre by 0.1 eV, or by 0.3 for an early metal's d and 0.7 for a metal's p."}, "notes": ["Our DFT code projects the states on free atoms' orbitals, made orthogonal by Löwdin's method, and our own script averages over energy, so counts and shares are approximate.", "A shell's centre is the mean energy of the middle 80% of its filled states, over all its element's atoms, and its marks are the means around their 10% and 90% points. Its count includes its share of the bonds, so a formally empty shell has one too.", "What a shell has below the lowest energy that is counted, as in the 2s bands of N, O and F, is left out, so its count can be short.", "Energies are from the Fermi level, and states are counted down to −12 eV, or −17 for Tl 6s. A shell may have gaps between its marks, so its centre is a mean and needn't be a level. Weight in a distant band can pull a mark far out, and the centre too.", "Densities of states are of both spins, and are converged to about 5%, except beside narrow peaks and in dips. Those at the Fermi level are averaged over about 0.1 eV, so beside a steep edge they take in its tail.", "The rest of the states lies in shells that aren't named, such as most elements' outer s, or in no orbital, as between the atoms. Most metals' empty p shells aren't projected on, so their neighbours' counts and shares take in part of that weight.", "These states are calculated without spin–orbit coupling, which would split Tl 6p.", "The remaining notes are on the crystal's structure and ground state.", "Without a U, r²SCAN can turn an insulating oxide or halide with moments into a metal.", "The magnetic orders were compared without spin–orbit coupling, which is strong on Ru, and can change which is lowest.", "r²SCAN can give a metal moments that are too large, or that the real one lacks, and can choose the wrong order."], "caution": "The crystal's structure or ground state is in some doubt; see the notes after the results.", "structure": {"cell": {"a": 9.461, "c": 9.144}, "sites": [["Tl", "18f", 0.1836, 0.2375, 0.6713], ["Ru", "3a", 0, 0, 0], ["O", "18f", -0.0123, 0.1625, 0.8783]], "relaxed_in": "r²SCAN", "starting_structure": "a calculated one from the Open Quantum Materials Database"}, "values": {"filled_shells": {"Tl 6s": {"electrons_per_atom": 1.6, "centre_eV": -4.36, "lower_mark_eV": -7.0, "upper_mark_eV": -1.1}, "Tl 6p": {"electrons_per_atom": 0.8, "centre_eV": -3.82, "lower_mark_eV": -7.1, "upper_mark_eV": -1.0}, "Ru 4d": {"electrons_per_atom": 5.6, "centre_eV": -4.37, "lower_mark_eV": -6.7, "upper_mark_eV": -0.8}, "O 2p": {"electrons_per_atom": 4.8, "centre_eV": -3.16, "lower_mark_eV": -6.2, "upper_mark_eV": -1.2}}, "states_at_the_fermi_level_per_eV_per_atom": 0.18, "mean_states_per_eV_per_atom_in_ranges_from_the_fermi_level": {"−1.5 to 0 eV": 0.4, "−0.3 to 0 eV": 0.27, "0 to 0.3 eV": 0.2, "0 to 1.5 eV": 0.21}, "shares_at_the_fermi_level_percent": {"O 2p": 45, "Ru 4d": 25, "Tl 6s": 14, "Tl 6p": 14, "the rest": 2}, "states_at_the_fermi_level_per_eV_per_atom_of_its_element": {"Tl 6s": 0.055, "Tl 6p": 0.054, "Ru 4d": 0.56, "O 2p": 0.17}}, "ground_state": {"method": "r²SCAN", "program": "our DFT code", "energy_above_hull_meV_per_atom": 0, "magnetic_order": "ferromagnetic"}, "notes_on_the_results": {"notes": ["Within 1.5 eV of the Fermi level the density of states, per eV and atom and averaged over about 0.1 eV, is highest (0.67) at the lower end of that range. Within 1.5 eV of the Fermi level it is lowest (0.018) at the upper end of that range.", "The remaining notes are on the crystal's structure and ground state.", "The crystal's relaxation moved far from the starting structure.", "The Ru ions lie on a symmetry axis and, by a rough count from the net moment, may have their d level partly filled. Uniform strains that split it led to no clearly lower state, but no run started from a Jahn–Teller distortion that alternates from ion to ion. So r²SCAN could have missed a gap that needs such a distortion, or an order of the orbitals or charges."]}, "run_times": {"this_property": ["Our DFT code, r²SCAN single point with density of states (13 atoms, 6×6×6 k-mesh, 11×11×11 k-mesh for the density of states, spin-polarised): 90 s on 16 vCPUs (Intel Xeon)."]}}